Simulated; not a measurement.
{"series": "Al(C2H5)2(hfac)* (hfac is hexafluoroacetylacetonate, C5HO2F6), on the clean faces of conductors", "what_changes": "the face", "about": "These values are gathered from the members' own records, and the series may have further members that aren't given here. A pair of members is compared in the methods that have both. The methods disagree on it if two put it in opposite orders, each by more than any stated margin, and it's otherwise too close to tell if one is within that margin. Signs are counted likewise. A percentage is null where the mean size is within the margin. Agreement between methods doesn't show that they're right.", "quantities": [{"quantity": "the energy of Al(C2H5)2(hfac)(g) → Al(C2H5)2(hfac)*, in eV", "methods_and_checks": ["Plane-wave PAW DFT. rev-vdW-DF2 made the structures and vibrations, from starts that learned potentials proposed, and r²SCAN+rVV10, optB88-vdW and RPBE are single points on those structures. optB88-vdW is close kin to rev-vdW-DF2, so their agreement shows little, and RPBE has no dispersion, so it binds large fragments too weakly. A star marks what is adsorbed. Each fragment is alone in its cell on a clean face, where a film that grows is crowded and rough. Energies are electronic, with no zero-point energy unless they say so. Against 9 binding energies of H, O and small molecules on Ru, Rh and Ir, derived from measurements, the mean absolute error was 0.33 eV (29% of the mean size) in rev-vdW-DF2, 0.49 (43%) in r²SCAN+rVV10, 0.33 (29%) in optB88-vdW and 0.29 (25%) in RPBE. In rev-vdW-DF2, all of them were too strong. RPBE's error is mostly that of NH₃ and two alkanes, which it binds too weakly or not at all. In rev-vdW-DF2, 7 differences between them of over 0.2 eV (0.61 on average) were 25% off, and 100% had the right sign. So rev-vdW-DF2 missed our pass mark (0.2 eV and 25%, with differences under 50% off and 85% right in sign). Trends between faces are barely tested. No measured case had a halogen, a precursor or a large ligand, or was on Mo or a compound. In all 26 whole reactions that were checked against tabulated enthalpies (of metal halides, carbonyls and RuO₄), all four methods put the way from the gaseous precursor to the film too far uphill, by a mean 1.6 to 1.9 eV a molecule (47% to 57% of the mean size). Their spread doesn't show this error, and how it's shared among the steps is unknown."], "members": [{"member": "η₂-CuAl(001)", "rev-vdW-DF2": -2.87, "r²SCAN+rVV10": -3.13, "optB88-vdW": -3.16, "RPBE": -0.69}, {"member": "θ-CuAl₂(001)", "rev-vdW-DF2": -2.56, "r²SCAN+rVV10": -2.66, "optB88-vdW": -2.82, "RPBE": -0.54}, {"member": "θ-CuAl₂(101)", "rev-vdW-DF2": -1.83, "r²SCAN+rVV10": -2.09, "optB88-vdW": -2.06, "RPBE": 0.33}], "agreement": {"margin": 0.05, "all methods but RPBE": {"on_each_member's_sign": {"agree": 3, "disagree": 0}, "on_each_pair's_order": {"agree": 3, "disagree": 0}}, "all methods": {"on_each_member's_sign": {"agree": 2, "disagree": 1}, "on_each_pair's_order": {"agree": 3, "disagree": 0}}, "r²SCAN+rVV10 against rev-vdW-DF2": {"on_each_member's_sign": {"agree": 3, "disagree": 0}, "on_each_pair's_order": {"agree": 3, "disagree": 0}, "mean_difference": -0.207, "mean_absolute_difference_as_percent_of_the_mean_size": 8.5, "mean_absolute_difference_in_changes_between_members_as_percent_of_their_mean_size": 15.4}, "optB88-vdW against rev-vdW-DF2": {"on_each_member's_sign": {"agree": 3, "disagree": 0}, "on_each_pair's_order": {"agree": 3, "disagree": 0}, "mean_difference": -0.26, "mean_absolute_difference_as_percent_of_the_mean_size": 10.7, "mean_absolute_difference_in_changes_between_members_as_percent_of_their_mean_size": 5.8}, "RPBE against rev-vdW-DF2": {"on_each_member's_sign": {"agree": 2, "disagree": 1}, "on_each_pair's_order": {"agree": 3, "disagree": 0}, "mean_difference": 2.12, "mean_absolute_difference_as_percent_of_the_mean_size": 87.6, "mean_absolute_difference_in_changes_between_members_as_percent_of_their_mean_size": 15.4}}}]}